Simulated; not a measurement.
{"material": "amorphous Hf₅₆Zr₄₄ oxide", "nominal_atomic_percent": {"Hf": 18.67, "O": 66.67, "Zr": 14.67}, "how_its_cells_were_made": "The learned potential PET-MAD-S 1.6 cooled 6 melts of about 102 atoms (starting temperature 4000 to 4400 K) at 89 to 98 K/ps, with its pressure corrected to DFT's, to 45% of their starting temperature, and then to 300 K in a few ps. VASP, in r²SCAN+rVV10 without spin, then relaxed each glass's atoms and volume at 0 K. Springs kept the hot anions from pairing. So fast a quench leaves more disorder than a real glass has, and the composition may really crystallise or unmix.", "cell": "Number 6 of 6. One cell's values scatter about the glass's.", "atoms_in_the_cell": {"Hf": 19, "O": 68, "Zr": 15}, "structure": {"method": "A learned potential's quench, last relaxed in r²SCAN+rVV10 by our DFT code.", "cubic_cell_side_angstrom": 10.796, "positions_angstrom": {"Hf": [[0.88, 7.0, 7.39], [8.18, 0.67, 8.9], [0.73, 4.87, 1.05], [7.12, 9.19, 1.03], [5.36, 1.59, 10.45], [5.97, 8.7, 4.21], [0.83, 9.25, 5.23], [7.13, 5.91, 3.75], [3.01, 5.3, 9.38], [1.14, 3.84, 6.31], [2.25, 0.43, 8.3], [4.08, 9.53, 10.52], [10.29, 7.97, 2.42], [3.36, 1.55, 5.25], [8.35, 3.59, 0.75], [4.17, 8.0, 7.29], [10.2, 5.65, 4.27], [1.37, 7.98, 10.51], [0.04, 2.81, 9.18]], "O": [[5.54, 1.73, 5.73], [6.94, 4.7, 1.97], [6.16, 7.45, 7.53], [6.42, 4.29, 6.81], [1.24, 0.82, 2.22], [1.34, 8.78, 3.19], [10.2, 3.19, 7.23], [5.4, 8.1, 0.22], [5.0, 5.39, 9.86], [7.86, 7.44, 0.2], [8.93, 9.5, 2.31], [6.8, 2.3, 0.96], [0.06, 5.67, 6.18], [10.1, 0.83, 8.43], [6.52, 10.12, 2.76], [2.22, 8.08, 6.34], [0.99, 6.13, 2.7], [10.03, 10.49, 4.81], [3.16, 3.47, 5.9], [1.62, 5.05, 7.95], [9.42, 1.33, 2.19], [2.19, 6.1, 0.23], [1.14, 1.91, 5.22], [7.04, 1.93, 3.62], [8.41, 4.72, 4.8], [6.29, 1.48, 8.71], [4.25, 5.8, 7.45], [1.81, 3.7, 10.28], [4.06, 8.6, 3.39], [10.51, 7.65, 4.44], [9.28, 2.09, 4.69], [7.53, 9.83, 7.9], [4.93, 9.27, 5.92], [3.53, 1.3, 9.71], [8.37, 6.49, 8.07], [4.02, 1.8, 3.37], [1.57, 2.27, 7.89], [6.57, 7.51, 2.47], [4.52, 9.49, 8.52], [3.67, 0.24, 1.13], [2.49, 10.57, 4.64], [10.77, 7.39, 9.12], [9.03, 2.17, 10.22], [7.19, 10.14, 5.28], [7.51, 4.97, 10.19], [10.54, 6.79, 0.7], [2.93, 5.89, 4.61], [3.74, 0.61, 7.01], [2.11, 9.7, 9.65], [10.09, 4.51, 10.29], [7.68, 7.61, 5.01], [2.87, 8.48, 1.08], [4.4, 5.82, 1.97], [0.99, 10.55, 6.84], [0.82, 1.32, 10.45], [8.95, 6.46, 2.85], [10.21, 8.36, 6.78], [5.82, 4.14, 4.24], [1.61, 3.35, 2.08], [0.24, 9.26, 0.82], [0.55, 4.05, 4.36], [5.91, 10.53, 10.79], [5.45, 6.66, 4.77], [2.68, 7.29, 8.85], [8.52, 10.3, 10.6], [9.87, 3.93, 2.07], [4.33, 2.94, 0.88], [8.05, 1.44, 6.84]], "Zr": [[2.47, 2.0, 0.81], [3.0, 6.87, 2.89], [0.15, 2.36, 3.3], [5.86, 0.13, 6.87], [8.26, 0.23, 3.7], [4.46, 5.04, 5.54], [10.27, 1.16, 6.38], [5.97, 6.2, 0.77], [5.56, 2.9, 2.61], [10.19, 0.24, 0.72], [7.4, 2.9, 5.47], [2.78, 10.11, 2.72], [9.16, 6.39, 9.96], [8.17, 8.2, 6.83], [6.41, 5.6, 8.25]]}}, "density": {"method": "The volume that VASP's r²SCAN+rVV10 gave after the learned potential's quench.", "known_error": "It was 4% from the measured density (root mean square) in 45 oxide glasses and dense films.", "g_per_cm3": 7.72}, "thermal_conductivity": {"method": "Calculated by the harmonic theory of Allen and Feldman, in r²SCAN+rVV10 without spin, by our plane-wave PAW DFT code. That relaxed the cell's atoms again at its volume, to 0.003 eV/Å, and found its force constants by perturbation theory, at 500 eV and Γ. They were interpolated to 4×4×4 wavevectors, with the long-ranged forces of the Born charges. A mode's diffusivity sums its couplings to the others by the heat flux, and we gave that sum's delta function a Gaussian's standard deviation of 1.1 meV, which is four spacings of the lower half of the modes. The modes have Bose–Einstein statistics, and the structure is frozen at every temperature. Anharmonicity, the long free paths of sound waves, any electrons' heat and a film's interfaces are left out.", "known_error": "It usually reads low, and it failed its check on films. For about 55 bulk oxide glasses at room temperature, it gave a median 0.8 of the measured value, and 0.65 to 1.1 for eight in ten. About a quarter of those were measured as diffusivities, which we multiplied by our own heat capacities. For 19 oxide and nitride films the median was 0.8 too, but that range was 0.5 to 1.6, and it predicted the changes between one laboratory's films no better than assuming none. In–Zn and In–Ga–Zn oxides read 0.45 to 0.75, and no oxide of Hf or Zr could be checked. Other temperatures are nearly unchecked, and the cold values can be much lower still, as Si₃N₄'s was at 100 K.", "at_300_k_w_per_m_k": 0.902, "along_x_y_and_z_at_300_k_w_per_m_k": [0.9, 0.884, 0.923], "by_temperature_w_per_m_k": {"100 K": 0.434, "150 K": 0.61, "200 K": 0.741, "250 K": 0.835, "300 K": 0.902, "400 K": 0.985, "500 K": 1.03, "600 K": 1.06}}, "dielectric_response": {"method": "Perturbation theory in r²SCAN+rVV10 by our DFT code, on a shifted 2×2×2 mesh, with the ions' part from the harmonic modes at Γ. One soft mode can dominate that part in a cell.", "known_error": "These weren't themselves checked against measurements. In 356 oxide cells both constants were a median 2% above those of a method in VASP, whose static constant erred by about 25% against measured oxides. That one was 1.6 to 1.8 times too high for five of nine films with much La or Zr, and only 0.4 to 0.6 of the four highest measured constants, those of Nb₂O₅, SrTa₂O₆, LaLuO₃ and a bismuth borate.", "electronic_dielectric_constant": 4.54, "static_dielectric_constant": 20.4, "mean_born_charges_e": {"Hf": 5.05, "O": -2.53, "Zr": 5.1}}, "run_times": ["r²SCAN+rVV10 relaxation, perturbation theory with a field and Allen–Feldman sums in our DFT code (102 atoms): 834 s on 16 vCPUs (AMD EPYC)."]}